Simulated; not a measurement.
{"formula": "SrBiO3", "space_group": "P2_1/c", "property": "band gap's change with temperature", "method": {"name": "the non-adiabatic theory of Allen, Heine and Cardona, with r²SCAN's electrons and harmonic phonons from displaced atoms in a supercell, and a learned potential's thermal expansion", "program": "VASP 6.6.1, with our DFT code for the Born charges, the electronic permittivity and the expansion's effect on the gap; UPET 0.3.1 for the learned potentials; phonopy 4.13.0 to test the phonons; and our own scripts for the force constants, the longest polar waves, Fröhlich's estimate and the expansion", "known_error": "In our tests on tetrahedral group IV, III–V and II–VI semiconductors, 12 slopes near 300 K were typically 12% off measurement, mostly too gentle, and 15 zero-point shifts 40% off (most against the values in Miglio et al., arXiv:2011.12765), mostly too large in size, but other crystals may err far more: in LiH the method missed nearly all of the gap's measured fall from 0 to 300 K."}, "notes": ["Each shift, and each change of the cell, is from the static crystal, whose atoms are at rest. A band edge's shift is positive upward in energy. The edges' wave vectors are the ground state's, and a real or warm crystal may order its valleys otherwise. Excitons, spin–orbit coupling and the phonons' anharmonicity are left out.", "The thermal expansion is by the quasi-harmonic approximation to first order, in the learned potential PET-OMAD, on a structure that the potential relaxed and DFT didn't. Its strains are put on the cell that is given, and DFT gives their effect on the gap.", "Such potentials' expansions are typically 10 to 20% off measurement, and sometimes far more, and they often err on which axis expands more.", "The phonons were calculated in one supercell, of 80 atoms and with one wave vector for its electrons, and interpolated to a mesh of 12×12×8, with a correction for longer polar waves.", "A broadening of the levels by 20 meV leaves the polar phonons' part of the slope unsure by about 20%, and usually too steep.", "With Bi, spin–orbit coupling can change an edge and its shift.", "Fröhlich's binding, αħω, is what the field of the polar phonons alone would give a carrier at its band edge, and is only for comparison. Its mass is the square of the mean of √m over directions and over the edge's bands, a polar phonon's energy from the edge.", "A band edge's k is in the reciprocal vectors of the cell that is given.", "The gap at 300 K is the ground state's gap without spin–orbit coupling plus the shift, so it has that gap's error.", "The remaining notes are on the crystal's structure and ground state.", "With spin–orbit coupling a gap in r²SCAN is usually too narrow, so it needn't be nearer the real one than the gap without."], "caution": "Some of these results are doubtful; see the notes after them.", "structure": {"cell": {"a": 5.947, "b": 6.128, "c": 10.363, "beta": 124.94}, "sites": [["Sr", "4e", 0.2366, 0.0502, 0.7507], ["Bi", "2a", 0, 0, 0], ["Bi", "2d", 0.5, 0, 0.5], ["O", "4e", 0.1298, 0.2154, 0.4413], ["O", "4e", 0.2345, 0.6932, 0.4476], ["O", "4e", 0.3419, 0.0417, 0.2376]], "relaxed_in": "r²SCAN", "starting_structure": "a measured one from the Crystallography Open Database"}, "values": {"slope_at_300_K_meV_per_K": -0.37, "zero_point_shift_meV": -260, "shift_at_300_K_meV": -304, "change_from_0_to_300_K_meV": -44, "band_gap_at_300_K_in_r²SCAN_eV": 0.42, "by_vibrations_at_a_fixed_lattice": {"slope_at_300_K_meV_per_K": -0.34, "zero_point_shift_meV": -254, "shift_at_300_K_meV": -292}, "by_thermal_expansion": {"slope_at_300_K_meV_per_K": -0.03, "zero_point_shift_meV": -6, "shift_at_300_K_meV": -12}, "valence_edge_at_a_fixed_lattice": {"at": "the zone-boundary point k = (0.5, 0.5, 0)", "slope_at_300_K_meV_per_K": 0.16, "zero_point_shift_meV": 144, "shift_at_300_K_meV": 160}, "conduction_edge_at_a_fixed_lattice": {"at": "the zone-boundary point k = (0.5, 0, 0)", "slope_at_300_K_meV_per_K": -0.18, "zero_point_shift_meV": -110, "shift_at_300_K_meV": -132}, "frohlich_coupling": {"hole": 2.3, "electron": 1.2}, "frohlich_binding_meV": {"hole": 108, "electron": 58}, "frohlich_mass_m_e": {"hole": 1.4, "electron": 0.4}, "mean_electronic_permittivity": 7.0, "mean_static_permittivity": 28.9, "mean_polar_phonon_meV": 48, "mean_phonon_meV": 31, "rms_displacement_along_one_axis_pm": {"O": {"0 K": 6.4, "300 K": 10.6}, "Sr": {"0 K": 4.3, "300 K": 9.4}, "Bi": {"0 K": 2.9, "300 K": 6.9}}, "volume_change_in_a_learned_potential_percent": {"0 K": 0.72, "300 K": 1.4}, "axes_change_at_300_K_in_a_learned_potential_percent": {"a": 0.72, "b": 0.27, "c": 0.52}}, "ground_state": {"method": "r²SCAN", "program": "our DFT code", "energy_above_hull_meV_per_atom": 0, "band_gap_eV": 0.72, "band_gap_with_spin_orbit_eV": 0.62, "magnetic_order": "none"}, "notes_on_the_results": {"notes": ["A second learned potential, PET-MAD, gives its own expansion, likewise of a structure that it relaxed, which moves the gap by +4 meV at 0 K and +9 meV at 300 K, with a slope of +0.024 meV/K.", "Halving that mesh moves the shifts at 0 and 300 K by 28 and 13 meV, and the slope by 0.08 meV/K, so they are rough.", "Another valley lies close to the valence edge, and may shift differently.", "In VASP's runs for the vibrations, the gap between the wave vectors of the ground state's edges is 0.70 eV before any shift.", "The remaining notes are on the crystal's structure and ground state.", "Learned potentials relaxed some other structures of this formula and put them higher, and DFT didn't calculate them, so one may still be lower.", "At its size, the gap in r²SCAN is typically 20 to 40% too narrow, by our tests, and can be under half the real one."]}, "run_times": {"this_property": ["Our DFT code, r²SCAN single point (20 atoms, 72 k-points): 18 s on 4 vCPUs (AMD EPYC).", "Our DFT code, r²SCAN single point, 7 runs (20 atoms, 126 k-points): 9 to 13 s each on 16 vCPUs (AMD EPYC), summing to 71 s.", "Our DFT code, r²SCAN DFPT permittivity and Born charges with their ground state (20 atoms, 72 k-points, further k-points of its own for the field's response): 1.9 min on 16 vCPUs (AMD EPYC).", "The learned potential PET-OMAD, relaxation, and quasi-harmonic phonons in supercells (20-atom unit cell): 1.9 min on 16 vCPUs (AMD EPYC).", "Our DFT code, r²SCAN single point with band energies, 10 runs (20 atoms, 72 k-points): from 8 s (bands at 9 k-points) to 19 s (bands at 82 k-points) on 16 vCPUs (AMD EPYC), summing to 2.2 min.", "The learned potential PET-MAD, relaxation, and quasi-harmonic phonons in supercells (20-atom unit cell): 2.5 min on 16 vCPUs (AMD EPYC)."]}}